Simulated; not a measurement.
{"formula": "ZnGa2S4", "space_group": "P-42m", "property": "orbital make-up of the electronic states", "method": {"name": "r²SCAN, with Löwdin's projections of the states", "program": "our DFT code", "known_error": "In our tests on 61 crystals, our DFT code and VASP agreed within 0.05 eV on a centre and 1 point on a share nine times in ten, but another choice of orbitals often changes a share by 10 to 60% of itself, and typically moves a centre by 0.1 eV, or by 0.3 for an early metal's d and 0.7 for a metal's p."}, "notes": ["Our DFT code projects the states on free atoms' orbitals, made orthogonal by Löwdin's method, and our own script averages over energy, so counts and shares are approximate.", "A shell's centre is the mean energy of the middle 80% of its filled states, over all its element's atoms, and its marks are the means around their 10% and 90% points. Its count includes its share of the bonds, so a formally empty shell has one too.", "In our tests against measurement (in arXiv:1505.05245 and arXiv:2007.11150), r²SCAN put the d states of Zn and Cd 1.6 to 3.2 eV too high.", "Energies are from the valence-band top, and states are counted down to −17 eV. A shell may have gaps between its marks, so its centre is a mean and needn't be a level. Weight in a distant band can pull a mark far out, and the centre too.", "The shares of the highest filled and the lowest empty state are means over any states that are degenerate with them. Those within 0.3 eV can differ, since a flatter band nearby can outweigh that state.", "The rest of the states lies in shells that aren't named, such as most elements' outer s, or in no orbital, as between the atoms. Most metals' empty p shells aren't projected on, so their neighbours' counts and shares take in part of that weight.", "The remaining notes are on the crystal's structure and ground state.", "A real form can lie above another if it is made at high pressure or temperature. DFT can also misrank two forms, as r²SCAN puts rutile above anatase, and hcp Co above bcc.", "The gap in r²SCAN is typically 20 to 30% too narrow, by our tests."], "caution": "The crystal's structure or ground state is in some doubt; see the notes after the results.", "values": {"filled_shells": {"Zn 3d": {"electrons_per_atom": 10.0, "centre_eV": -6.06, "lower_mark_eV": -6.5, "upper_mark_eV": -5.1}, "Ga 4s": {"electrons_per_atom": 1.0, "centre_eV": -7.46, "lower_mark_eV": -13.3, "upper_mark_eV": -4.2}, "Ga 4p": {"electrons_per_atom": 1.7, "centre_eV": null, "lower_mark_eV": null, "upper_mark_eV": -1.9}, "S 3p": {"electrons_per_atom": 4.7, "centre_eV": -2.4, "lower_mark_eV": -5.7, "upper_mark_eV": -0.5}}, "shares_within_0.3_eV_of_the_valence_band_top_percent": {"S 3p": 94, "Zn 3d": 2, "Ga 4p": 1, "the rest": 3}, "shares_within_0.3_eV_of_the_conduction_band_bottom_percent": {"Ga 4s": 42, "S 3p": 23, "Ga 4p": 3, "the rest": 32}, "shares_of_the_highest_filled_state_percent": {"S 3p": 93, "Zn 3d": 2, "Ga 4p": 1, "the rest": 3}, "shares_of_the_lowest_empty_state_percent": {"Ga 4s": 44, "S 3p": 20, "the rest": 35}}, "structure": {"cell": {"a": 5.191, "c": 5.387}, "sites": [["Zn", "1a", 0, 0, 0], ["Ga", "2f", 0.5, 0, 0.5], ["S", "4n", 0.2621, 0.2621, 0.2453]], "relaxed_in": "r²SCAN", "starting_structure": "a calculated one from the Materials Project"}, "ground_state": {"method": "r²SCAN", "program": "our DFT code", "energy_above_hull_meV_per_atom": 9, "magnetic_order": "none"}, "notes_on_the_results": {"notes": ["Part of Ga 4p lies far down, among the s bands, which pull its lower mark down to −12.7 eV, and can pull its centre too, which comes out at −6.03 eV, so neither is given as a value.", "The remaining notes are on the crystal's structure and ground state.", "The crystal lies 9 meV per atom above another structure of this formula, one from the Materials Project in space group I-4."]}, "run_times": {"this_property": ["Our DFT code, r²SCAN single point with density of states (7 atoms, 5×5×5 k-mesh, 11×11×11 k-mesh for the density of states): 26 s on 4 vCPUs (AMD EPYC)."]}}